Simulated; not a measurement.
{"material": "amorphous Sr₀.₆La₀.₄O₁.₂ on 4H-SiC", "family": "amorphous insulators on GaN and silicon carbide", "design": {"channel": "4H-SiC", "host": "Sr", "guest": "La", "share": 0.4, "nitrogen": 0}, "what": "one periodic stack of amorphous Sr₀.₆La₀.₄O₁.₂ and 4H-SiC(0001), with two interfaces", "formula": "La16Sr24C120H24O60Si120", "method": "Quenched from the melt with the learned potential PET-MAD, and partly relaxed in r²SCAN with the channel's inner planes held. The barriers use this stack's line-up, HSE06 edges for the channel, and dielectric-dependent PBE0 edges for the vibrating glass. The channel is two mirrored halves, whose backs are capped with hydrogen and face each other across a gap.", "check_against_measurements": {"summary": "Barriers for holes were compared with 18 photoemission values from three groups, mostly of simple oxides on GaN. A change of insulator within one group's values was 0.63 eV off, against 1.03 eV for predicting no change, but among the metal oxides alone it was hardly better than predicting no change. Barriers for electrons failed the same check (1.6 eV off, no better than no change), and oxynitrides, the interface's own dipole and the other properties are unchecked.", "properties": {"barrier for holes": {"bar": "missed, with an error in a change of 0.63 eV, where 0.5 was allowed and predicting no change gives 1.03", "least_change_taken_as_resolved": "0.65 eV"}}, "failed": {"barrier for electrons": "an error in a change of 1.63 eV, against a bar of 0.50 and 1.60 for predicting no change"}}, "known_limit": "Against 12 measured cases on GaN and SiC, ten of this method's conduction edges were within about 0.8 eV, as often high as low. MgO's was about 3 eV too low, and that of an oxide of Al and Ti 1.5 eV too high. So a change in the barrier for electrons between insulators was no better than predicting none.", "caveats": ["By our own rule, a cell is partly crystallised if its cations' strongest Bragg peak is over half a perfect crystal's. Glassy ones have 0.15 to 0.4 of it, and some lie between.", "The hybrid's gaps of these glasses can miss those of real films by about 2 eV either way. Silica's is 9.9 eV against a measured 8.9 (Afanas'ev and Stesmans, 2000), and MgO's barriers on GaN are 2.3 eV for holes and 0.1 for electrons, against a measured 1.2 and 2.8 (Supardan and colleagues, 2019)."], "quench_ps": 13.8, "partly_crystallised": false, "strongest_bragg_peak_of_the_cations": 0.356, "barriers_ev": {"electrons": -0.442, "holes": 1.758}, "r2scan_gap_at_one_k_point_ev": 0.885, "largest_force_left_ev_angstrom": 0.166, "structure_from_learned_potential": {"lattice_angstrom": [[9.228, 5.328, 0.0], [-9.228, 5.328, 0.0], [0.0, 0.0, 51.928]], "sites_fractional": [["Si", 0.9953, 0.5005, 0.5279], ["Si", 0.1685, 0.8327, 0.5301], ["Si", 0.004, 0.01, 0.5292], ["Si", 0.1701, 0.3381, 0.529], ["Si", 0.3347, 0.6684, 0.5281], ["Si", 0.3332, 0.1709, 0.5294], ["Si", 0.5056, 0.5062, 0.5304], ["Si", 0.6711, 0.8495, 0.5287], ["Si", 0.4982, 0.9976, 0.5204], ["Si", 0.6672, 0.3312, 0.5293], ["Si", 0.8356, 0.6739, 0.5302], ["Si", 0.8356, 0.1666, 0.5174], ["C", 0.1657, 0.6664, 0.5161], ["C", 0.3331, 0.0021, 0.5162], ["C", 0.1695, 0.1721, 0.5159], ["C", 0.3366, 0.5026, 0.5164], ["C", 0.5, 0.8333, 0.5143], ["C", 0.5027, 0.3359, 0.517], ["C", 0.6693, 0.6762, 0.5174], ["C", 0.8378, 0.0019, 0.5137], ["C", 0.6664, 0.166, 0.5146], ["C", 0.83, 0.5017, 0.5164], ["C", 0.0044, 0.8393, 0.5173], ["C", 0.0012, 0.3362, 0.5151], ["Si", 0.1658, 0.6667, 0.4798], ["Si", 0.3319, 0.9999, 0.479], ["Si", 0.1678, 0.168, 0.4798], ["Si", 0.3343, 0.4999, 0.48], ["Si", 0.4995, 0.8318, 0.4783], ["Si", 0.5005, 0.335, 0.4803], ["Si", 0.667, 0.668, 0.4804], ["Si", 0.8345, 0.9986, 0.4779], ["Si", 0.666, 0.1672, 0.4775], ["Si", 0.8322, 0.5014, 0.4799], ["Si", 0.0008, 0.834, 0.4804], ["Si", 0.0018, 0.3349, 0.4783], ["C", 0.1667, 0.5, 0.4672], ["C", 0.3333, 0.8333, 0.4672], ["C", 0.1667, 1.0, 0.4672], ["C", 0.3333, 0.3333, 0.4672], ["C", 0.5, 0.6667, 0.4672], ["C", 0.5, 0.1667, 0.4672], ["C", 0.6667, 0.5, 0.4672], ["C", 0.8333, 0.8333, 0.4672], ["C", 0.6667, 1.0, 0.4672], ["C", 0.8333, 0.3333, 0.4672], ["C", 0.0, 0.6667, 0.4672], ["C", 0.0, 0.1667, 0.4672], ["Si", 0.1667, 0.5, 0.4308], ["Si", 0.3333, 0.8333, 0.4308], ["Si", 0.1667, 1.0, 0.4308], ["Si", 0.3333, 0.3333, 0.4308], ["Si", 0.5, 0.6667, 0.4308], ["Si", 0.5, 0.1667, 0.4308], ["Si", 0.6667, 0.5, 0.4308], ["Si", 0.8333, 0.8333, 0.4308], ["Si", 0.6667, 1.0, 0.4308], ["Si", 0.8333, 0.3333, 0.4308], ["Si", 0.0, 0.6667, 0.4308], ["Si", 0.0, 0.1667, 0.4308], ["C", 0.1667, 0.6667, 0.4186], ["C", 0.3333, 0.0, 0.4186], ["C", 0.1667, 0.1667, 0.4186], ["C", 0.3333, 0.5, 0.4186], ["C", 0.5, 0.8333, 0.4186], ["C", 0.5, 0.3333, 0.4186], ["C", 0.6667, 0.6667, 0.4186], ["C", 0.8333, 0.0, 0.4186], ["C", 0.6667, 0.1667, 0.4186], ["C", 0.8333, 0.5, 0.4186], ["C", 0.0, 0.8333, 0.4186], ["C", 0.0, 0.3333, 0.4186], ["Si", 0.1667, 0.6667, 0.3823], ["Si", 0.3333, 0.0, 0.3823], ["Si", 0.1667, 0.1667, 0.3823], ["Si", 0.3333, 0.5, 0.3823], ["Si", 0.5, 0.8333, 0.3823], ["Si", 0.5, 0.3333, 0.3823], ["Si", 0.6667, 0.6667, 0.3823], ["Si", 0.8333, 0.0, 0.3823], ["Si", 0.6667, 0.1667, 0.3823], ["Si", 0.8333, 0.5, 0.3823], ["Si", 0.0, 0.8333, 0.3823], ["Si", 0.0, 0.3333, 0.3823], ["C", 1.0, 0.5, 0.3703], ["C", 0.1667, 0.8333, 0.3703], ["C", 0.0, 0.0, 0.3703], ["C", 0.1667, 0.3333, 0.3703], ["C", 0.3333, 0.6667, 0.3703], ["C", 0.3333, 0.1667, 0.3703], ["C", 0.5, 0.5, 0.3703], ["C", 0.6667, 0.8333, 0.3703], ["C", 0.5, 1.0, 0.3703], ["C", 0.6667, 0.3333, 0.3703], ["C", 0.8333, 0.6667, 0.3703], ["C", 0.8333, 0.1667, 0.3703], ["Si", 1.0, 0.5, 0.3338], ["Si", 0.1667, 0.8333, 0.3338], ["Si", 0.0, 0.0, 0.3338], ["Si", 0.1667, 0.3333, 0.3338], ["Si", 0.3333, 0.6667, 0.3338], ["Si", 0.3333, 0.1667, 0.3338], ["Si", 0.5, 0.5, 0.3338], ["Si", 0.6667, 0.8333, 0.3338], ["Si", 0.5, 1.0, 0.3338], ["Si", 0.6667, 0.3333, 0.3338], ["Si", 0.8333, 0.6667, 0.3338], ["Si", 0.8333, 0.1667, 0.3338], ["C", 0.1667, 0.6667, 0.3216], ["C", 0.3333, 0.0, 0.3216], ["C", 0.1667, 0.1667, 0.3216], ["C", 0.3333, 0.5, 0.3216], ["C", 0.5, 0.8333, 0.3216], ["C", 0.5, 0.3333, 0.3216], ["C", 0.6667, 0.6667, 0.3216], ["C", 0.8333, 0.0, 0.3216], ["C", 0.6667, 0.1667, 0.3216], ["C", 0.8333, 0.5, 0.3216], ["C", 0.0, 0.8333, 0.3216], ["C", 0.0, 0.3333, 0.3216], ["H", 0.1667, 0.6667, 0.301], ["H", 0.3333, 0.0, 0.301], ["H", 0.1667, 0.1667, 0.301], ["H", 0.3333, 0.5, 0.301], ["H", 0.5, 0.8333, 0.301], ["H", 0.5, 0.3333, 0.301], ["H", 0.6667, 0.6667, 0.301], ["H", 0.8333, 0.0, 0.301], ["H", 0.6667, 0.1667, 0.301], ["H", 0.8333, 0.5, 0.301], ["H", 0.0, 0.8333, 0.301], ["H", 0.0, 0.3333, 0.301], ["Si", 0.0021, 0.5001, 0.0083], ["Si", 0.1659, 0.8318, 0.9995], ["Si", 0.999, 0.0004, 0.9985], ["Si", 0.1642, 0.3312, 0.999], ["Si", 0.3345, 0.6656, 0.9978], ["Si", 0.3289, 0.1647, 0.9987], ["Si", 0.5041, 0.5007, 0.9974], ["Si", 0.6676, 0.8366, 0.9977], ["Si", 0.4994, 0.0074, 0.9996], ["Si", 0.6672, 0.3343, 0.0001], ["Si", 0.8376, 0.6713, 0.9999], ["Si", 0.828, 0.1705, 0.9991], ["C", 0.1704, 0.6676, 0.0123], ["C", 0.3304, 0.9996, 0.0119], ["C", 0.1647, 0.1663, 0.0117], ["C", 0.3349, 0.4998, 0.0105], ["C", 0.4994, 0.8354, 0.0104], ["C", 0.4989, 0.3332, 0.0111], ["C", 0.668, 0.6688, 0.0109], ["C", 0.8324, 0.0028, 0.0108], ["C", 0.665, 0.1692, 0.0129], ["C", 0.8346, 0.5022, 0.0125], ["C", 0.0016, 0.8355, 0.0121], ["C", 0.9993, 0.3318, 0.0129], ["Si", 0.1687, 0.6679, 0.0492], ["Si", 0.3327, 0.0004, 0.0482], ["Si", 0.1665, 0.1664, 0.048], ["Si", 0.3345, 0.5001, 0.0475], ["Si", 0.5003, 0.8336, 0.0475], ["Si", 0.499, 0.333, 0.0478], ["Si", 0.6666, 0.6674, 0.0477], ["Si", 0.8327, 1.0, 0.0476], ["Si", 0.6658, 0.1664, 0.0486], ["Si", 0.8326, 0.5003, 0.0494], ["Si", 0.0004, 0.8346, 0.0483], ["Si", 0.9999, 0.3319, 0.0494], ["C", 0.1667, 0.5, 0.0605], ["C", 0.3333, 0.8333, 0.0605], ["C", 0.1667, 1.0, 0.0605], ["C", 0.3333, 0.3333, 0.0605], ["C", 0.5, 0.6667, 0.0605], ["C", 0.5, 0.1667, 0.0605], ["C", 0.6667, 0.5, 0.0605], ["C", 0.8333, 0.8333, 0.0605], ["C", 0.6667, 1.0, 0.0605], ["C", 0.8333, 0.3333, 0.0605], ["C", 0.0, 0.6667, 0.0605], ["C", 0.0, 0.1667, 0.0605], ["Si", 0.1667, 0.5, 0.097], ["Si", 0.3333, 0.8333, 0.097], ["Si", 0.1667, 1.0, 0.097], ["Si", 0.3333, 0.3333, 0.097], ["Si", 0.5, 0.6667, 0.097], ["Si", 0.5, 0.1667, 0.097], ["Si", 0.6667, 0.5, 0.097], ["Si", 0.8333, 0.8333, 0.097], ["Si", 0.6667, 1.0, 0.097], ["Si", 0.8333, 0.3333, 0.097], ["Si", 0.0, 0.6667, 0.097], ["Si", 0.0, 0.1667, 0.097], ["C", 0.1667, 0.6667, 0.1091], ["C", 0.3333, 0.0, 0.1091], ["C", 0.1667, 0.1667, 0.1091], ["C", 0.3333, 0.5, 0.1091], ["C", 0.5, 0.8333, 0.1091], ["C", 0.5, 0.3333, 0.1091], ["C", 0.6667, 0.6667, 0.1091], ["C", 0.8333, 0.0, 0.1091], ["C", 0.6667, 0.1667, 0.1091], ["C", 0.8333, 0.5, 0.1091], ["C", 0.0, 0.8333, 0.1091], ["C", 0.0, 0.3333, 0.1091], ["Si", 0.1667, 0.6667, 0.1455], ["Si", 0.3333, 0.0, 0.1455], ["Si", 0.1667, 0.1667, 0.1455], ["Si", 0.3333, 0.5, 0.1455], ["Si", 0.5, 0.8333, 0.1455], ["Si", 0.5, 0.3333, 0.1455], ["Si", 0.6667, 0.6667, 0.1455], ["Si", 0.8333, 0.0, 0.1455], ["Si", 0.6667, 0.1667, 0.1455], ["Si", 0.8333, 0.5, 0.1455], ["Si", 0.0, 0.8333, 0.1455], ["Si", 0.0, 0.3333, 0.1455], ["C", 1.0, 0.5, 0.1575], ["C", 0.1667, 0.8333, 0.1575], ["C", 0.0, 0.0, 0.1575], ["C", 0.1667, 0.3333, 0.1575], ["C", 0.3333, 0.6667, 0.1575], ["C", 0.3333, 0.1667, 0.1575], ["C", 0.5, 0.5, 0.1575], ["C", 0.6667, 0.8333, 0.1575], ["C", 0.5, 1.0, 0.1575], ["C", 0.6667, 0.3333, 0.1575], ["C", 0.8333, 0.6667, 0.1575], ["C", 0.8333, 0.1667, 0.1575], ["Si", 1.0, 0.5, 0.1939], ["Si", 0.1667, 0.8333, 0.1939], ["Si", 0.0, 0.0, 0.1939], ["Si", 0.1667, 0.3333, 0.1939], ["Si", 0.3333, 0.6667, 0.1939], ["Si", 0.3333, 0.1667, 0.1939], ["Si", 0.5, 0.5, 0.1939], ["Si", 0.6667, 0.8333, 0.1939], ["Si", 0.5, 1.0, 0.1939], ["Si", 0.6667, 0.3333, 0.1939], ["Si", 0.8333, 0.6667, 0.1939], ["Si", 0.8333, 0.1667, 0.1939], ["C", 0.1667, 0.6667, 0.2061], ["C", 0.3333, 0.0, 0.2061], ["C", 0.1667, 0.1667, 0.2061], ["C", 0.3333, 0.5, 0.2061], ["C", 0.5, 0.8333, 0.2061], ["C", 0.5, 0.3333, 0.2061], ["C", 0.6667, 0.6667, 0.2061], ["C", 0.8333, 0.0, 0.2061], ["C", 0.6667, 0.1667, 0.2061], ["C", 0.8333, 0.5, 0.2061], ["C", 0.0, 0.8333, 0.2061], ["C", 0.0, 0.3333, 0.2061], ["H", 0.1667, 0.6667, 0.2267], ["H", 0.3333, 0.0, 0.2267], ["H", 0.1667, 0.1667, 0.2267], ["H", 0.3333, 0.5, 0.2267], ["H", 0.5, 0.8333, 0.2267], ["H", 0.5, 0.3333, 0.2267], ["H", 0.6667, 0.6667, 0.2267], ["H", 0.8333, 0.0, 0.2267], ["H", 0.6667, 0.1667, 0.2267], ["H", 0.8333, 0.5, 0.2267], ["H", 0.0, 0.8333, 0.2267], ["H", 0.0, 0.3333, 0.2267], ["Sr", 0.7168, 0.4817, 0.5917], ["O", 0.5133, 0.5091, 0.5616], ["Sr", 0.3478, 0.4124, 0.7086], ["O", 0.1609, 0.8111, 0.9687], ["O", 0.6208, 0.0903, 0.9044], ["O", 0.711, 0.7005, 0.8663], ["La", 0.81, 0.3199, 0.8865], ["O", 0.9021, 0.1926, 0.8643], ["O", 0.841, 0.6786, 0.5612], ["O", 0.9782, 0.7877, 0.6942], ["Sr", 0.4728, 0.0843, 0.5847], ["Sr", 0.0494, 0.4079, 0.8352], ["O", 0.53, 0.2572, 0.8584], ["O", 0.8246, 0.1942, 0.9689], ["La", 0.9149, 0.259, 0.7158], ["La", 0.8354, 0.7789, 0.6521], ["O", 0.2329, 0.9272, 0.7318], ["O", 0.0887, 0.173, 0.711], ["O", 0.9368, 0.3767, 0.6115], ["Sr", 0.9536, 0.1547, 0.9399], ["O", 0.9809, 0.5484, 0.8635], ["Sr", 0.4155, 0.6278, 0.8319], ["O", 0.8483, 0.6672, 0.9688], ["La", 0.7537, 0.5629, 0.7063], ["O", 0.7423, 0.9126, 0.6697], ["O", 0.245, 0.6779, 0.6656], ["La", 0.9402, 0.7634, 0.8735], ["O", 0.3125, 0.2627, 0.9103], ["Sr", 0.6309, 0.8277, 0.7119], ["O", 0.3084, 0.9017, 0.9143], ["Sr", 0.6851, 0.9073, 0.8805], ["O", 0.3121, 0.5489, 0.6112], ["O", 0.5153, 0.5028, 0.9657], ["O", 0.6792, 0.0816, 0.7176], ["O", 0.1559, 0.3443, 0.5598], ["O", 0.6429, 0.6461, 0.6242], ["O", 0.6837, 0.4427, 0.9154], ["Sr", 0.6635, 0.0773, 0.6565], ["Sr", 0.5248, 0.4549, 0.8825], ["O", 0.268, 0.3834, 0.852], ["Sr", 0.9194, 0.5052, 0.9475], ["O", 0.1424, 0.3229, 0.9684], ["O", 0.3519, 0.6874, 0.5587], ["O", 0.1681, 0.0096, 0.8606], ["O", 0.5189, 0.6887, 0.9157], ["O", 0.1836, 0.8336, 0.5611], ["La", 0.1144, 0.1735, 0.8803], ["O", 0.4923, 0.4857, 0.8022], ["O", 0.9332, 0.9599, 0.9041], ["O", 0.462, 0.1085, 0.673], ["O", 0.6679, 0.2924, 0.5594], ["Sr", 0.4779, 0.1247, 0.7184], ["Sr", 0.5239, 0.3444, 0.6533], ["La", 0.9892, 0.4988, 0.6482], ["Sr", 0.1601, 0.7185, 0.7047], ["O", 0.6777, 0.9079, 0.5575], ["O", 0.9815, 0.4766, 0.5585], ["La", 0.5137, 0.2361, 0.9387], ["Sr", 0.0697, 0.1714, 0.661], ["Sr", 0.3271, 0.3384, 0.5906], ["La", 0.1274, 0.9331, 0.9368], ["Sr", 0.1731, 0.6449, 0.8949], ["La", 0.4073, 0.018, 0.875], ["Sr", 0.2194, 0.6208, 0.7632], ["Sr", 0.3156, 0.4616, 0.9387], ["O", 0.4172, 0.6138, 0.7413], ["O", 0.9891, 0.7113, 0.9141], ["O", 0.4991, 0.2753, 0.6106], ["O", 0.9901, 0.0313, 0.5594], ["La", 0.571, 0.5605, 0.764], ["O", 0.7803, 0.7507, 0.7377], ["O", 0.5026, 0.0302, 0.9685], ["O", 0.3125, 0.3798, 0.6622], ["O", 0.0157, 0.4002, 0.914], ["O", 0.3212, 0.1566, 0.9673], ["O", 0.7897, 0.5083, 0.6645], ["La", 0.4808, 0.8652, 0.9391], ["O", 0.3261, 0.1593, 0.5601], ["O", 0.4276, 0.8226, 0.862], ["O", 0.4839, 0.9209, 0.6196], ["La", 0.4229, 0.6216, 0.6495], ["O", 0.6832, 0.3519, 0.9691], ["Sr", 0.282, 0.9058, 0.6441], ["Sr", 0.3716, 0.2649, 0.8274], ["La", 0.0341, 0.9454, 0.7274], ["O", 0.5438, 0.3872, 0.7308], ["O", 0.2152, 0.5663, 0.8046], ["La", 0.7113, 0.6832, 0.9369], ["O", 0.0631, 0.7069, 0.6192], ["O", 0.5846, 0.6018, 0.6878], ["O", 0.0303, 0.9771, 0.6326], ["O", 0.9189, 0.2794, 0.6725], ["O", 0.3281, 0.6636, 0.9663], ["O", 0.0269, 0.5023, 0.729], ["La", 0.1586, 0.6106, 0.5888], ["Sr", 0.9098, 0.2253, 0.5764], ["O", 0.9973, 0.9929, 0.9672], ["Sr", 0.5464, 0.7379, 0.5897], ["Sr", 0.0229, 0.8779, 0.5888], ["O", 0.666, 0.8356, 0.9659]]}, "structure_after_r2scan": {"lattice_angstrom": [[9.228, 5.328, 0.0], [-9.228, 5.328, 0.0], [0.0, 0.0, 51.928]], "sites_fractional": [["Si", 0.9924, 0.4963, 0.5284], ["Si", 0.1682, 0.8295, 0.5305], ["Si", 0.0038, 0.0058, 0.5296], ["Si", 0.1695, 0.3357, 0.5289], ["Si", 0.334, 0.6658, 0.5284], ["Si", 0.3323, 0.1684, 0.5293], ["Si", 0.5038, 0.5027, 0.5305], ["Si", 0.6698, 0.8477, 0.529], ["Si", 0.498, 0.9959, 0.5197], ["Si", 0.6645, 0.3275, 0.5291], ["Si", 0.8334, 0.6698, 0.5303], ["Si", 0.8344, 0.1647, 0.5175], ["C", 0.1644, 0.6632, 0.5166], ["C", 0.3325, 0.9996, 0.5163], ["C", 0.1681, 0.1692, 0.5161], ["C", 0.3359, 0.5006, 0.5164], ["C", 0.499, 0.8312, 0.5145], ["C", 0.5012, 0.3337, 0.5168], ["C", 0.6679, 0.674, 0.5177], ["C", 0.8374, 0.0004, 0.5142], ["C", 0.666, 0.1646, 0.5139], ["C", 0.8286, 0.4989, 0.5165], ["C", 0.0033, 0.8359, 0.5176], ["C", 0.0003, 0.334, 0.5151], ["Si", 0.1652, 0.6658, 0.4801], ["Si", 0.3318, 0.9994, 0.479], ["Si", 0.1677, 0.1676, 0.48], ["Si", 0.3341, 0.4994, 0.4801], ["Si", 0.4992, 0.8312, 0.4783], ["Si", 0.5003, 0.3348, 0.4803], ["Si", 0.6667, 0.6678, 0.4807], ["Si", 0.8347, 0.9985, 0.4781], ["Si", 0.6661, 0.1672, 0.4772], ["Si", 0.8319, 0.501, 0.4801], ["Si", 0.0008, 0.8335, 0.4806], ["Si", 0.0017, 0.3344, 0.4784], ["C", 0.1667, 0.5, 0.4672], ["C", 0.3333, 0.8333, 0.4672], ["C", 0.1667, 1.0, 0.4672], ["C", 0.3333, 0.3333, 0.4672], ["C", 0.5, 0.6667, 0.4672], ["C", 0.5, 0.1667, 0.4672], ["C", 0.6667, 0.5, 0.4672], ["C", 0.8333, 0.8333, 0.4672], ["C", 0.6667, 1.0, 0.4672], ["C", 0.8333, 0.3333, 0.4672], ["C", 0.0, 0.6667, 0.4672], ["C", 0.0, 0.1667, 0.4672], ["Si", 0.1667, 0.5, 0.4308], ["Si", 0.3333, 0.8333, 0.4308], ["Si", 0.1667, 1.0, 0.4308], ["Si", 0.3333, 0.3333, 0.4308], ["Si", 0.5, 0.6667, 0.4308], ["Si", 0.5, 0.1667, 0.4308], ["Si", 0.6667, 0.5, 0.4308], ["Si", 0.8333, 0.8333, 0.4308], ["Si", 0.6667, 1.0, 0.4308], ["Si", 0.8333, 0.3333, 0.4308], ["Si", 0.0, 0.6667, 0.4308], ["Si", 0.0, 0.1667, 0.4308], ["C", 0.1667, 0.6667, 0.4186], ["C", 0.3333, 0.0, 0.4186], ["C", 0.1667, 0.1667, 0.4186], ["C", 0.3333, 0.5, 0.4186], ["C", 0.5, 0.8333, 0.4186], ["C", 0.5, 0.3333, 0.4186], ["C", 0.6667, 0.6667, 0.4186], ["C", 0.8333, 0.0, 0.4186], ["C", 0.6667, 0.1667, 0.4186], ["C", 0.8333, 0.5, 0.4186], ["C", 0.0, 0.8333, 0.4186], ["C", 0.0, 0.3333, 0.4186], ["Si", 0.1667, 0.6667, 0.3823], ["Si", 0.3333, 0.0, 0.3823], ["Si", 0.1667, 0.1667, 0.3823], ["Si", 0.3333, 0.5, 0.3823], ["Si", 0.5, 0.8333, 0.3823], ["Si", 0.5, 0.3333, 0.3823], ["Si", 0.6667, 0.6667, 0.3823], ["Si", 0.8333, 0.0, 0.3823], ["Si", 0.6667, 0.1667, 0.3823], ["Si", 0.8333, 0.5, 0.3823], ["Si", 0.0, 0.8333, 0.3823], ["Si", 0.0, 0.3333, 0.3823], ["C", 1.0, 0.5, 0.3703], ["C", 0.1667, 0.8333, 0.3703], ["C", 0.0, 0.0, 0.3703], ["C", 0.1667, 0.3333, 0.3703], ["C", 0.3333, 0.6667, 0.3703], ["C", 0.3333, 0.1667, 0.3703], ["C", 0.5, 0.5, 0.3703], ["C", 0.6667, 0.8333, 0.3703], ["C", 0.5, 1.0, 0.3703], ["C", 0.6667, 0.3333, 0.3703], ["C", 0.8333, 0.6667, 0.3703], ["C", 0.8333, 0.1667, 0.3703], ["Si", 1.0, 0.5, 0.3338], ["Si", 0.1667, 0.8333, 0.3338], ["Si", 0.0, 0.0, 0.3338], ["Si", 0.1667, 0.3333, 0.3338], ["Si", 0.3333, 0.6667, 0.3338], ["Si", 0.3333, 0.1667, 0.3338], ["Si", 0.5, 0.5, 0.3338], ["Si", 0.6667, 0.8333, 0.3338], ["Si", 0.5, 1.0, 0.3338], ["Si", 0.6667, 0.3333, 0.3338], ["Si", 0.8333, 0.6667, 0.3338], ["Si", 0.8333, 0.1667, 0.3338], ["C", 0.1667, 0.6667, 0.3216], ["C", 0.3333, 0.0, 0.3216], ["C", 0.1667, 0.1667, 0.3216], ["C", 0.3333, 0.5, 0.3216], ["C", 0.5, 0.8333, 0.3216], ["C", 0.5, 0.3333, 0.3216], ["C", 0.6667, 0.6667, 0.3216], ["C", 0.8333, 0.0, 0.3216], ["C", 0.6667, 0.1667, 0.3216], ["C", 0.8333, 0.5, 0.3216], ["C", 0.0, 0.8333, 0.3216], ["C", 0.0, 0.3333, 0.3216], ["H", 0.1667, 0.6667, 0.301], ["H", 0.3333, 0.0, 0.301], ["H", 0.1667, 0.1667, 0.301], ["H", 0.3333, 0.5, 0.301], ["H", 0.5, 0.8333, 0.301], ["H", 0.5, 0.3333, 0.301], ["H", 0.6667, 0.6667, 0.301], ["H", 0.8333, 0.0, 0.301], ["H", 0.6667, 0.1667, 0.301], ["H", 0.8333, 0.5, 0.301], ["H", 0.0, 0.8333, 0.301], ["H", 0.0, 0.3333, 0.301], ["Si", 0.002, 0.4993, 0.0091], ["Si", 0.1658, 0.8316, 0.9999], ["Si", 0.9994, 0.9993, 0.9988], ["Si", 0.1633, 0.3297, 0.9994], ["Si", 0.3341, 0.6641, 0.9977], ["Si", 0.3296, 0.1644, 0.9991], ["Si", 0.5049, 0.5003, 0.9983], ["Si", 0.6688, 0.8359, 0.9979], ["Si", 0.4987, 0.0039, 0.9996], ["Si", 0.6626, 0.33, 0.0007], ["Si", 0.8377, 0.6696, 0.0005], ["Si", 0.8282, 0.1712, 0.9995], ["C", 0.1699, 0.6666, 0.0123], ["C", 0.3312, 0.9989, 0.012], ["C", 0.1648, 0.1653, 0.0118], ["C", 0.3345, 0.4987, 0.0105], ["C", 0.4995, 0.8336, 0.0104], ["C", 0.4978, 0.3325, 0.0118], ["C", 0.6688, 0.6685, 0.0113], ["C", 0.8331, 0.003, 0.0108], ["C", 0.6637, 0.1664, 0.013], ["C", 0.8331, 0.4992, 0.0126], ["C", 0.0014, 0.8346, 0.0124], ["C", 0.9993, 0.3316, 0.0132], ["Si", 0.1686, 0.6676, 0.0492], ["Si", 0.3328, 0.0004, 0.0481], ["Si", 0.1667, 0.1662, 0.0479], ["Si", 0.3343, 0.4997, 0.0475], ["Si", 0.5003, 0.8331, 0.0474], ["Si", 0.4985, 0.3325, 0.048], ["Si", 0.6668, 0.6677, 0.0478], ["Si", 0.8327, 0.0001, 0.0475], ["Si", 0.6652, 0.1656, 0.0486], ["Si", 0.8323, 0.4996, 0.0495], ["Si", 0.0004, 0.8347, 0.0483], ["Si", 0.9999, 0.3318, 0.0495], ["C", 0.1667, 0.5, 0.0605], ["C", 0.3333, 0.8333, 0.0605], ["C", 0.1667, 1.0, 0.0605], ["C", 0.3333, 0.3333, 0.0605], ["C", 0.5, 0.6667, 0.0605], ["C", 0.5, 0.1667, 0.0605], ["C", 0.6667, 0.5, 0.0605], ["C", 0.8333, 0.8333, 0.0605], ["C", 0.6667, 1.0, 0.0605], ["C", 0.8333, 0.3333, 0.0605], ["C", 0.0, 0.6667, 0.0605], ["C", 0.0, 0.1667, 0.0605], ["Si", 0.1667, 0.5, 0.097], ["Si", 0.3333, 0.8333, 0.097], ["Si", 0.1667, 1.0, 0.097], ["Si", 0.3333, 0.3333, 0.097], ["Si", 0.5, 0.6667, 0.097], ["Si", 0.5, 0.1667, 0.097], ["Si", 0.6667, 0.5, 0.097], ["Si", 0.8333, 0.8333, 0.097], ["Si", 0.6667, 1.0, 0.097], ["Si", 0.8333, 0.3333, 0.097], ["Si", 0.0, 0.6667, 0.097], ["Si", 0.0, 0.1667, 0.097], ["C", 0.1667, 0.6667, 0.1091], ["C", 0.3333, 0.0, 0.1091], ["C", 0.1667, 0.1667, 0.1091], ["C", 0.3333, 0.5, 0.1091], ["C", 0.5, 0.8333, 0.1091], ["C", 0.5, 0.3333, 0.1091], ["C", 0.6667, 0.6667, 0.1091], ["C", 0.8333, 0.0, 0.1091], ["C", 0.6667, 0.1667, 0.1091], ["C", 0.8333, 0.5, 0.1091], ["C", 0.0, 0.8333, 0.1091], ["C", 0.0, 0.3333, 0.1091], ["Si", 0.1667, 0.6667, 0.1455], ["Si", 0.3333, 0.0, 0.1455], ["Si", 0.1667, 0.1667, 0.1455], ["Si", 0.3333, 0.5, 0.1455], ["Si", 0.5, 0.8333, 0.1455], ["Si", 0.5, 0.3333, 0.1455], ["Si", 0.6667, 0.6667, 0.1455], ["Si", 0.8333, 0.0, 0.1455], ["Si", 0.6667, 0.1667, 0.1455], ["Si", 0.8333, 0.5, 0.1455], ["Si", 0.0, 0.8333, 0.1455], ["Si", 0.0, 0.3333, 0.1455], ["C", 1.0, 0.5, 0.1575], ["C", 0.1667, 0.8333, 0.1575], ["C", 0.0, 0.0, 0.1575], ["C", 0.1667, 0.3333, 0.1575], ["C", 0.3333, 0.6667, 0.1575], ["C", 0.3333, 0.1667, 0.1575], ["C", 0.5, 0.5, 0.1575], ["C", 0.6667, 0.8333, 0.1575], ["C", 0.5, 1.0, 0.1575], ["C", 0.6667, 0.3333, 0.1575], ["C", 0.8333, 0.6667, 0.1575], ["C", 0.8333, 0.1667, 0.1575], ["Si", 1.0, 0.5, 0.1939], ["Si", 0.1667, 0.8333, 0.1939], ["Si", 0.0, 0.0, 0.1939], ["Si", 0.1667, 0.3333, 0.1939], ["Si", 0.3333, 0.6667, 0.1939], ["Si", 0.3333, 0.1667, 0.1939], ["Si", 0.5, 0.5, 0.1939], ["Si", 0.6667, 0.8333, 0.1939], ["Si", 0.5, 1.0, 0.1939], ["Si", 0.6667, 0.3333, 0.1939], ["Si", 0.8333, 0.6667, 0.1939], ["Si", 0.8333, 0.1667, 0.1939], ["C", 0.1667, 0.6667, 0.2061], ["C", 0.3333, 0.0, 0.2061], ["C", 0.1667, 0.1667, 0.2061], ["C", 0.3333, 0.5, 0.2061], ["C", 0.5, 0.8333, 0.2061], ["C", 0.5, 0.3333, 0.2061], ["C", 0.6667, 0.6667, 0.2061], ["C", 0.8333, 0.0, 0.2061], ["C", 0.6667, 0.1667, 0.2061], ["C", 0.8333, 0.5, 0.2061], ["C", 0.0, 0.8333, 0.2061], ["C", 0.0, 0.3333, 0.2061], ["H", 0.1667, 0.6667, 0.2267], ["H", 0.3333, 0.0, 0.2267], ["H", 0.1667, 0.1667, 0.2267], ["H", 0.3333, 0.5, 0.2267], ["H", 0.5, 0.8333, 0.2267], ["H", 0.5, 0.3333, 0.2267], ["H", 0.6667, 0.6667, 0.2267], ["H", 0.8333, 0.0, 0.2267], ["H", 0.6667, 0.1667, 0.2267], ["H", 0.8333, 0.5, 0.2267], ["H", 0.0, 0.8333, 0.2267], ["H", 0.0, 0.3333, 0.2267], ["Sr", 0.7023, 0.4701, 0.5907], ["O", 0.5101, 0.5018, 0.5617], ["Sr", 0.3363, 0.3634, 0.7085], ["O", 0.1626, 0.8119, 0.9691], ["O", 0.6372, 0.0791, 0.9046], ["O", 0.7302, 0.7007, 0.8671], ["La", 0.8078, 0.3143, 0.8859], ["O", 0.9246, 0.1964, 0.8646], ["O", 0.8352, 0.6702, 0.5613], ["O", 0.9678, 0.7299, 0.6943], ["Sr", 0.462, 0.0649, 0.584], ["Sr", 0.0847, 0.4212, 0.8391], ["O", 0.5587, 0.2554, 0.862], ["O", 0.829, 0.2028, 0.9693], ["La", 0.9016, 0.2051, 0.7149], ["La", 0.8239, 0.7311, 0.6521], ["O", 0.2172, 0.8628, 0.7342], ["O", 0.0702, 0.1159, 0.7104], ["O", 0.9726, 0.3392, 0.6121], ["Sr", 0.9486, 0.1502, 0.94], ["O", 0.0019, 0.5562, 0.8659], ["Sr", 0.4495, 0.6313, 0.831], ["O", 0.8499, 0.6611, 0.9695], ["La", 0.7425, 0.5046, 0.7064], ["O", 0.6961, 0.8417, 0.6673], ["O", 0.2349, 0.6389, 0.6649], ["La", 0.958, 0.7618, 0.8737], ["O", 0.3216, 0.2557, 0.9117], ["Sr", 0.6163, 0.7744, 0.7117], ["O", 0.3182, 0.8997, 0.9137], ["Sr", 0.7187, 0.9232, 0.8782], ["O", 0.322, 0.5387, 0.6111], ["O", 0.5204, 0.5055, 0.9668], ["O", 0.6633, 0.0289, 0.7166], ["O", 0.1549, 0.341, 0.5598], ["O", 0.6416, 0.6175, 0.6227], ["O", 0.6885, 0.4286, 0.9166], ["Sr", 0.6403, 0.0299, 0.6578], ["Sr", 0.5353, 0.4595, 0.8842], ["O", 0.3043, 0.3912, 0.8544], ["Sr", 0.9006, 0.478, 0.9497], ["O", 0.1386, 0.3201, 0.9688], ["O", 0.3532, 0.683, 0.559], ["O", 0.1962, 0.0183, 0.8589], ["O", 0.5202, 0.6719, 0.9165], ["O", 0.185, 0.8297, 0.5616], ["La", 0.1358, 0.1716, 0.8804], ["O", 0.5133, 0.4715, 0.8028], ["O", 0.9575, 0.9657, 0.9039], ["O", 0.438, 0.0635, 0.6743], ["O", 0.6595, 0.2815, 0.559], ["Sr", 0.4593, 0.0694, 0.7198], ["Sr", 0.5092, 0.3019, 0.6538], ["La", 0.9824, 0.456, 0.6481], ["Sr", 0.1517, 0.6627, 0.7053], ["O", 0.6758, 0.9064, 0.558], ["O", 0.9742, 0.4665, 0.559], ["La", 0.5097, 0.2187, 0.9383], ["Sr", 0.065, 0.1395, 0.6593], ["Sr", 0.3227, 0.3264, 0.5904], ["La", 0.1316, 0.9333, 0.9375], ["Sr", 0.1592, 0.6312, 0.9023], ["La", 0.4252, 0.0061, 0.8739], ["Sr", 0.2127, 0.5879, 0.7631], ["Sr", 0.3221, 0.4516, 0.9405], ["O", 0.4036, 0.5725, 0.7397], ["O", 0.9877, 0.7066, 0.9155], ["O", 0.4903, 0.2546, 0.6103], ["O", 0.9895, 0.0204, 0.5602], ["La", 0.5603, 0.5187, 0.7626], ["O", 0.7722, 0.7024, 0.7378], ["O", 0.5019, 0.0207, 0.9683], ["O", 0.3025, 0.3456, 0.6619], ["O", 0.0012, 0.3873, 0.9161], ["O", 0.3247, 0.1586, 0.9677], ["O", 0.775, 0.4563, 0.6641], ["La", 0.4921, 0.8592, 0.9389], ["O", 0.3244, 0.1538, 0.56], ["O", 0.485, 0.8488, 0.8566], ["O", 0.471, 0.9025, 0.6193], ["La", 0.423, 0.5914, 0.65], ["O", 0.6691, 0.3415, 0.9698], ["Sr", 0.2594, 0.8664, 0.6444], ["Sr", 0.3977, 0.2602, 0.83], ["La", 0.0205, 0.8867, 0.7268], ["O", 0.5271, 0.3336, 0.7322], ["O", 0.238, 0.5549, 0.8049], ["La", 0.7179, 0.677, 0.9377], ["O", 0.0371, 0.6583, 0.619], ["O", 0.5756, 0.5451, 0.6885], ["O", 0.0282, 0.9327, 0.635], ["O", 0.9013, 0.2293, 0.6722], ["O", 0.3295, 0.6612, 0.9662], ["O", 0.0124, 0.4441, 0.729], ["La", 0.1567, 0.5838, 0.5889], ["Sr", 0.9055, 0.2012, 0.575], ["O", 0.9982, 0.9907, 0.9674], ["Sr", 0.5463, 0.729, 0.59], ["Sr", 0.0158, 0.8555, 0.5887], ["O", 0.671, 0.836, 0.9661]]}, "definitions": "The barrier for holes is the channel's valence edge less the insulator's, and that for electrons is the insulator's conduction edge less the channel's. By our own rule, the glass's valence edge passes over one filled level for every 20 anions, which in oxides usually puts it 0.2 to 0.7 eV under the highest, and with nitrogen can put it further. Its conduction edge passes over up to as many empty levels that are spread over fewer than ten atoms.", "run_times": ["r²SCAN and HSE06 on the channel's crystal (8 atoms): 8 s on 16 vCPUs (Intel Xeon).", "melt, quench and vibrations of the glass with PET-MAD, 6 runs (99 atoms): 1,492 to 2,119 s each on 4 vCPUs (AMD EPYC).", "r²SCAN relaxation of the glass in the DFT code, 6 runs (99 atoms): 334 to 785 s each on 16 vCPUs (AMD EPYC, Intel Xeon).", "levels of the glass in the DFT code, once with HSE06 and twice with dielectric-dependent PBE0, 6 runs (99 atoms): 349 to 978 s each on 16 vCPUs (AMD EPYC, Intel Xeon).", "melt and quench of the insulator on the channel with PET-MAD, 10 runs (268 atoms): 1,048 to 1,860 s each on 16 vCPUs (AMD EPYC).", "r²SCAN relaxation of the stack in the DFT code, 10 runs (364 atoms): 319 to 863 s each on 16 vCPUs (Intel Xeon)."]}